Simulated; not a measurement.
{"formula": "SnBi3", "space_group": "Pmmn", "property": "orbital make-up of the electronic states", "method": {"name": "r²SCAN+rVV10, with Löwdin's projections of the states", "program": "our DFT code", "known_error": "In our tests on 61 crystals, our DFT code and VASP agreed within 0.05 eV on a centre and 1 point on a share nine times in ten, but another choice of orbitals often changes a share by 10 to 60% of itself, and typically moves a centre by 0.1 eV, or by 0.3 for an early metal's d and 0.7 for a metal's p."}, "notes": ["Our DFT code projects the states on free atoms' orbitals, made orthogonal by Löwdin's method, and our own script averages over energy, so counts and shares are approximate.", "A shell's centre is the mean energy of the middle 80% of its filled states, over all its element's atoms, and its marks are the means around their 10% and 90% points. Its count includes its share of the bonds, so a formally empty shell has one too.", "Energies are from the Fermi level, and states are counted down to −17 eV. A shell may have gaps between its marks, so its centre is a mean and needn't be a level. Weight in a distant band can pull a mark far out, and the centre too.", "Densities of states are of both spins, and are converged to about 5%, except beside narrow peaks and in dips. Those at the Fermi level are averaged over about 0.1 eV, so beside a steep edge they take in its tail.", "The rest of the states lies in shells that aren't named, such as most elements' outer s, or in no orbital, as between the atoms.", "These states are calculated without spin–orbit coupling, which would split Bi 6p and Sn 5p."], "structure": {"origin_choice": 2, "cell": {"a": 6.276, "b": 8.856, "c": 4.811}, "sites": [["Sn", "2a", 0.25, 0.25, 0.026], ["Bi", "2b", 0.25, 0.75, 0.0394], ["Bi", "4e", 0.25, 0.0084, 0.4621]], "relaxed_in": "r²SCAN+rVV10", "starting_structure": "a calculated one from the Alexandria database"}, "values": {"filled_shells": {"Sn 5s": {"electrons_per_atom": 1.6, "centre_eV": -6.65, "lower_mark_eV": -9.9, "upper_mark_eV": -2.5}, "Sn 5p": {"electrons_per_atom": 2.4, "centre_eV": -2.61, "lower_mark_eV": null, "upper_mark_eV": -0.5}, "Bi 6s": {"electrons_per_atom": 1.8, "centre_eV": -10.74, "lower_mark_eV": -12.4, "upper_mark_eV": -6.3}, "Bi 6p": {"electrons_per_atom": 3.1, "centre_eV": -2.52, "lower_mark_eV": -6.9, "upper_mark_eV": -0.6}}, "states_at_the_fermi_level_per_eV_per_atom": 0.42, "mean_states_per_eV_per_atom_in_ranges_from_the_fermi_level": {"−1.5 to 0 eV": 0.64, "−0.3 to 0 eV": 0.51, "0 to 0.3 eV": 0.46, "0 to 1.5 eV": 0.37}, "shares_at_the_fermi_level_percent": {"Bi 6p": 63, "Sn 5p": 22, "Bi 6s": 7, "Sn 5s": 6, "the rest": 2}, "states_at_the_fermi_level_per_eV_per_atom_of_its_element": {"Sn 5s": 0.1, "Sn 5p": 0.38, "Bi 6s": 0.037, "Bi 6p": 0.35}}, "ground_state": {"method": "r²SCAN+rVV10", "program": "our DFT code", "energy_above_hull_meV_per_atom": 61, "magnetic_order": "none"}, "notes_on_the_results": {"notes": ["Part of Sn 5p lies far down, among the s bands, which pull its lower mark down to −9.2 eV, so that isn't given as a value.", "Within 1.5 eV of the Fermi level the density of states, per eV and atom and averaged over about 0.1 eV, is highest (0.78) at −1.05 eV. Within 1.5 eV of the Fermi level it is lowest (0.11) at +0.85 eV.", "The remaining notes are on the crystal's structure and ground state.", "Spin–orbit coupling takes the ground state's density of states at the Fermi level from 0.42 to 0.57 per eV per atom."]}, "run_times": {"this_property": ["Our DFT code, r²SCAN+rVV10 single point with density of states (8 atoms, 192 k-points, 1,232-point k-mesh for the density of states): 39 s on 16 vCPUs (Intel Xeon)."]}}